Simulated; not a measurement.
{"formula": "BaH2S8", "space_group": "P-1", "property": "effective masses", "method": {"name": "r²SCAN+rVV10 without spin–orbit coupling or phonons, as the bare bands' conductivity masses, averaged over each edge's carriers at 300 K", "program": "The DFT code and BoltzTraP2 26.3.1", "known_error": "In our tests against HSE06 with spin–orbit coupling, r²SCAN's mean masses were 8% off for the electrons of 12 semiconductors and 13% off for the holes of nine, which were mostly too light."}, "notes": ["A carrier's mass is the harmonic mean over directions.", "The distance to the next band is the least at one k-point, among the states within 0.1 eV of the edge.", "Coordinates of k are in the reciprocal axes of the conventional cell.", "The remaining notes are on the crystal's structure and ground state.", "The gap in r²SCAN+rVV10 is typically 20 to 30% too narrow, by our tests."], "values": {"electron_mass_mₑ": 1.6, "electron_masses_by_direction_mₑ": {"at 12° from [101]": 1.1, "at 33° from the normal to the bc plane": 1.4, "at 6° from the normal to the ac plane": 3.9}, "electron_mass_within_layers_mₑ": 1.8, "electron_density_of_states_mass_mₑ": 2.4, "effective_density_of_conduction_states_at_300_K_per_cm3": 9.4e+19, "conduction_bottom_at": "near k = (−0.03, 0.16, 0.41)", "distance_to_the_next_conduction_band_eV": 0.28, "hole_mass_mₑ": 1.4, "hole_masses_by_direction_mₑ": {"at 3° from [1−10]": 0.7, "at 16° from [110]": 2.3, "at 4° from c": 3.5}, "hole_mass_within_layers_mₑ": 1.1, "hole_density_of_states_mass_mₑ": 2.4, "effective_density_of_valence_states_at_300_K_per_cm3": 9.6e+19, "valence_top_at": "near k = (0.25, 0.29, 0.38)", "distance_to_the_next_valence_band_eV": 0.14}, "structure": {"cell": {"a": 4.609, "b": 5.242, "c": 10.997, "alpha": 84.07, "beta": 80.76, "gamma": 74.1}, "sites": [["Ba", "1a", 0, 0, 0], ["H", "2i", 0.061, 0.9076, 0.6952], ["S", "2i", 0.163, 0.1583, 0.3506], ["S", "2i", 0.2424, 0.3253, 0.7429], ["S", "2i", 0.3988, 0.7729, 0.3963], ["S", "2i", 0.3969, 0.4011, 0.8985]], "relaxed_in": "r²SCAN+rVV10", "starting_structure": "a calculated one from the Alexandria database"}, "ground_state": {"method": "r²SCAN+rVV10", "program": "dft", "energy_above_hull_meV_per_atom": 76, "magnetic_order": "none"}, "run_times": {"this_property": ["r²SCAN+rVV10 single point with band energies, 5 runs (11 atoms, 40 k-points): from 12 s (bands at 109 k-points) to 21 s (bands at 320 k-points) on 16 vCPUs (Intel Xeon), summing to 74 s.", "r²SCAN+rVV10 single point with band energies (11 atoms, 40 k-points, bands at 2 k-points): 9 s on 4 vCPUs (Intel Xeon).", "BoltzTraP2, band interpolation and Boltzmann transport (11 atoms, 4 bands, 600 irreducible k-points): 7 s on 4 vCPUs (AMD EPYC).", "Together these used 21 vCPU-minutes."]}}